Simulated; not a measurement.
{"formula": "C5H11N3S", "space_group": "P2_1/c", "property": "orbital make-up of the electronic states", "method": {"name": "r²SCAN+rVV10, with Löwdin's projections of the states", "program": "our DFT code", "known_error": "In our tests on 61 crystals, our DFT code and VASP agreed within 0.05 eV on a centre and 1 point on a share nine times in ten, but another choice of orbitals often changes a share by 10 to 60% of itself, and typically moves a centre by 0.1 eV, or by 0.3 for an early metal's d and 0.7 for a metal's p."}, "notes": ["Our DFT code projects the states on free atoms' orbitals, made orthogonal by Löwdin's method, and our own script averages over energy, so counts and shares are approximate.", "A shell's centre is the mean energy of the middle 80% of its filled states, over all its element's atoms, and its marks are the means around their 10% and 90% points. Its count includes its share of the bonds, so a formally empty shell has one too.", "Energies are from the valence-band top, and states are counted down to −12 eV. A shell may have gaps between its marks, so its centre is a mean and needn't be a level. Weight in a distant band can pull a mark far out, and the centre too.", "The shares of the highest filled and the lowest empty state are means over any states that are degenerate with them. Those within 0.3 eV can differ, since a flatter band nearby can outweigh that state.", "The rest of the states lies in shells that aren't named, such as most elements' outer s, or in no orbital, as between the atoms.", "The remaining notes are on the crystal's structure and ground state.", "In a crystal of molecules, the gap in r²SCAN+rVV10 was typically 35 to 45% narrower than by G₀W₀ in our tests."], "caution": "Some of these results are doubtful; see the notes after them.", "structure": {"cell": {"a": 6.9, "b": 9.598, "c": 11.274, "beta": 106.03}, "sites": [["C", "4e", 0.2276, 0.1852, 0.3341], ["C", "4e", 0.2249, 0.547, 0.3686], ["C", "4e", 0.2469, 0.0968, 0.4452], ["C", "4e", 0.2495, 0.7395, 0.5152], ["C", "4e", 0.27, 0.1655, 0.5674], ["H", "4e", 0.0965, 0.2539, 0.321], ["H", "4e", 0.1449, 0.4884, 0.4231], ["H", "4e", 0.1459, 0.1368, 0.6058], ["H", "4e", 0.1406, 0.537, 0.2716], ["H", "4e", 0.2115, 0.1212, 0.2522], ["H", "4e", 0.2349, 0.7359, 0.8353], ["H", "4e", 0.2701, 0.2214, 0.0587], ["H", "4e", 0.2799, 0.5814, 0.1157], ["H", "4e", 0.3598, 0.2525, 0.3465], ["H", "4e", 0.3763, 0.5036, 0.3824], ["H", "4e", 0.4111, 0.1348, 0.6347], ["N", "4e", 0.2318, 0.6926, 0.4017], ["N", "4e", 0.2406, 0.5359, 0.9286], ["N", "4e", 0.2564, 0.6194, 0.0291], ["S", "4e", 0.2623, 0.6371, 0.6393]], "relaxed_in": "r²SCAN+rVV10", "starting_structure": "a measured one from the Crystallography Open Database"}, "values": {"filled_shells": {"C 2p": {"electrons_per_atom": 2.8, "centre_eV": -5.4, "lower_mark_eV": -8.0, "upper_mark_eV": -2.9}, "H 1s": {"electrons_per_atom": 0.6, "centre_eV": -5.58, "lower_mark_eV": -9.4, "upper_mark_eV": -3.2}, "N 2p": {"electrons_per_atom": 3.4, "centre_eV": -5.46, "lower_mark_eV": -10.1, "upper_mark_eV": -0.8}, "S 3p": {"electrons_per_atom": 4.4, "centre_eV": -1.28, "lower_mark_eV": -4.8, "upper_mark_eV": -0.2}}, "shares_within_0.3_eV_of_the_valence_band_top_percent": {"S 3p": 65, "N 2p": 21, "C 2p": 10, "H 1s": 2, "the rest": 2}, "shares_within_0.3_eV_of_the_conduction_band_bottom_percent": {"C 2p": 51, "N 2p": 22, "H 1s": 13, "S 3p": 7, "the rest": 7}, "shares_of_the_highest_filled_state_percent": {"S 3p": 40, "N 2p": 39, "C 2p": 17, "H 1s": 3, "the rest": 1}, "shares_of_the_lowest_empty_state_percent": {"C 2p": 48, "N 2p": 23, "H 1s": 14, "S 3p": 6, "the rest": 8}}, "ground_state": {"method": "r²SCAN+rVV10", "program": "our DFT code", "energy_above_hull_meV_per_atom": 174, "magnetic_order": "none"}, "notes_on_the_results": {"notes": ["What a shell has below the lowest energy that is counted, as in the 2s bands of N, O and F, is left out, so its count can be short. That limit may run through a band here, so the marks and centres of N 2p may depend on it.", "The remaining notes are on the crystal's structure and ground state.", "Its volume ends 7% smaller than in the measured structure from which it began. The calculation leaves out thermal and zero-point expansion.", "Another structure of this formula, a measured one (COD 4332493) in space group P2_1/c too, made of separate C₅H₁₁N₃S molecules whose atoms are bonded differently, lies 40 meV per atom below the crystal."]}, "run_times": {"this_property": ["Our DFT code, r²SCAN+rVV10 single point with density of states (80 atoms, 36 k-points, 270-point k-mesh for the density of states): 1.7 min on 16 vCPUs (AMD EPYC)."]}}